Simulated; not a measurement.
{"formula": "LaYAuZn", "space_group": "P4mm", "property": "plasma frequency and Fermi velocity", "method": {"name": "r²SCAN", "program": "The DFT code and BoltzTraP2 26.3.1", "known_error": "In our tests on 28 metals, its plasma frequencies missed the measured ones by 13% in the median and were mostly too high, most of all in the magnets Fe and FeSn, at 1.7 and 2.6 times the measured."}, "notes": ["BoltzTraP2 interpolated the bands from 495 irreducible k-points. The sums over the Fermi surface are at 300 K, without spin–orbit coupling. The plasma frequency is Drude's, unscreened. All electrons are taken to have one mean free path λ, which isn't calculated. Correlations that make electrons heavier are left out.", "These are the figures of the magnetic order that is given, and can change much with that order."], "caution": "The crystal's structure or ground state is in some doubt; see the notes after the results.", "structure": {"cell": {"a": 3.657, "c": 7.373}, "sites": [["La", "1a", 0, 0, 0], ["Y", "1a", 0, 0, 0.4993], ["Au", "1b", 0.5, 0.5, 0.7152], ["Zn", "1b", 0.5, 0.5, 0.274]], "relaxed_in": "r²SCAN", "starting_structure": "a calculated one from the Alexandria database"}, "values": {"plasma_frequency_eV": 3.68, "rms_fermi_velocity_1e5_m_per_s": 4.82, "resistivity_times_mean_free_path_1e-16_ohm_m2": 18.3, "lowest_plasma_frequency_eV": 2.95, "highest_plasma_frequency_eV": 3.99, "resistivity_times_mean_free_path_along_best_axis_1e-16_ohm_m2": 15.8, "resistivity_times_mean_free_path_along_worst_axis_1e-16_ohm_m2": 26.9, "spin_polarisation_of_current_percent": -13}, "ground_state": {"method": "r²SCAN", "program": "dft", "energy_above_hull_meV_per_atom": 29, "magnetic_order": "ferromagnetic", "kind_of_order_is_decided_in_this_method": false}, "notes_on_the_results": {"notes": ["The plasma frequency is 3.99 eV in the ab plane and 2.95 along c, with a root mean square of 3.68.", "The resistivity times λ is 15.8 × 10⁻¹⁶ Ω m² in the ab plane and 26.9 along c, with a harmonic mean of 18.3.", "The mean plasma frequency is 2.42 eV for the majority spin and 2.76 eV for the minority spin, which add in squares. In these sums the two spins have 0.25 and 0.30 states per eV and atom, with root-mean-square velocities of 4.70 and 4.92 × 10⁵ m/s. With one relaxation time, the current's spin polarisation is 13%, in favour of the minority spin.", "The remaining notes are on the crystal's structure and ground state.", "The magnetic order is undecided, since a rougher run with opposed spins, which are slight within the atomic spheres, ended near or below parallel spins and wasn't followed up. DFT often gives a metal weak moments that the real one lacks, so this one's may not be real."]}, "run_times": {"this_property": ["r²SCAN single point with band energies, 5 runs (4 atoms, 2,028 k-points, spin-polarised): from 20 s (bands at 195 k-points) to 31 s (bands at 495 k-points) on 16 vCPUs, summing to 2.0 min.", "BoltzTraP2, band interpolation and Boltzmann transport, 3 runs (4 atoms, 10 bands): from 9 s (90 irreducible k-points) to 13 s (495 irreducible k-points) on 4 vCPUs (AMD EPYC), summing to 31 s.", "Together these used 35 vCPU-minutes."]}}